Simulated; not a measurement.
{"formula": "Sb3O4F", "space_group": "P2_1/c", "property": "spin–orbit splittings at the band edges", "method": {"name": "r²SCAN with spin–orbit coupling", "program": "dft", "known_error": "In our tests on 11 semiconductors with no atom heavier than tellurium, r²SCAN's split-off energies were typically 5% under the measured ones (in Carrier and Wei, arXiv:cond-mat/0403409), while its gaps are usually too narrow, and its spin splittings have had only one test against measurement (Sakano et al., arXiv:1205.3005)."}, "notes": ["The bands, and so the gap, were made self-consistent with spin–orbit coupling, with no atom moved.", "The crystal has an inversion, which with time reversal keeps every level twofold, so no band's spins are split.", "The remaining notes are on the crystal's structure and ground state.", "The gap in r²SCAN is typically 20 to 30% too narrow, by our tests."], "structure": {"cell": {"a": 5.657, "b": 4.788, "c": 20.553, "beta": 94.27}, "sites": [["Sb", "4e", 0.1825, 0.0715, 0.0811], ["Sb", "4e", 0.2092, 0.0587, 0.7348], ["Sb", "4e", 0.3102, 0.5186, 0.9282], ["O", "4e", 0.1045, 0.1231, 0.6423], ["O", "4e", 0.0937, 0.6689, 0.7301], ["O", "4e", 0.1173, 0.6968, 0.4689], ["O", "4e", 0.3775, 0.1685, 0.5297], ["F", "4e", 0.3972, 0.6819, 0.3613]], "relaxed_in": "r²SCAN", "starting_structure": "a calculated one from the Materials Cloud three-dimensional crystals database, as copied in the data set Massive Atomic Diversity"}, "values": {"r²SCAN_gap_without_the_coupling_eV": 3.33, "r²SCAN_gap_with_the_coupling_eV": 3.3, "valence_top_at": "Γ", "conduction_bottom_at": "Γ", "valence_spin_splitting_meV": 0, "valence_spin_splitting_coefficient_α_eV_Å": 0, "conduction_spin_splitting_meV": 0, "conduction_spin_splitting_coefficient_α_eV_Å": 0}, "ground_state": {"method": "r²SCAN", "program": "dft", "energy_above_hull_meV_per_atom": 0, "magnetic_order": "none"}, "notes_on_the_results": {"notes": ["Without the coupling, the conduction edge at Γ has three levels within 124 meV. With it, the second pair of levels there lies 40 meV higher than the first, and the third 142 meV higher. The closest fit to one threefold level has a split-off energy of 41 meV. That doesn't count as a value, since the fit misses one of the levels by 6.9 meV.", "Without the coupling, the valence edge isn't a threefold level that lies clear of the other bands, so it gets no split-off energy."]}, "run_times": {"this_property": ["r²SCAN+SOC single point with band energies (32 atoms, 16 k-points, with a search for the band edges over many further k-points): 26 s on 16 vCPUs (AMD EPYC)."]}}